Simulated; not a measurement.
{"title": "Inhibitor's displacement, on α-cristobalite SiO₂(101) with 4.9 single silanols per nm²: first SiMe₃(NMe₂) binds at O–H and loses NMe₂ as HNMe₂; and in this step BCl₃ displaces the grafted silyl group, which leaves with Cl", "sort": "inhibitor's displacement", "process": "Steps of this sort occur in area-selective deposition. These molecules and this surface are one of many combinations that were calculated for comparison, and need not be a working process.", "equation": "O–SiMe₃* + BCl₃ → O–BCl₂* + SiMe₃Cl", "notation": "A star marks what is bound to the surface. The atoms before a grafted atom count the surface's hydrogens that its ligands have taken, and it may be bonded to more. Me is methyl and NMe₂ is dimethylamido.", "surface": "α-cristobalite SiO₂(101) with 4.9 single silanols per nm², carrying the product of O–H* + SiMe₃(NMe₂) → O–SiMe₃* + HNMe₂. Its Si atom is bonded to one O of the face's own", "molecules": ["SiMe₃(NMe₂), (dimethylamino)trimethylsilane (DMATMS)", "BCl₃, boron trichloride"], "series": [{"series": "on α-cristobalite SiO₂(101) with 4.9 single silanols per nm²: first SiMe₃(NMe₂) binds at O–H and loses NMe₂ as HNMe₂; and in this step MCl₃ displaces the grafted silyl group, which leaves with Cl", "what_changes": "the central atom M", "here": "B"}], "method": {"slab": "The slab was cut from the bulk crystal, with two sheets of tetrahedra. Its lowest layers are held at the bulk's places, and their cut bonds are capped with H. Its top was annealed with the learned potential PET-MAD-S 1.6, and r²SCAN+rVV10 then chose among several forms. The cell has r²SCAN+rVV10's own lattice constants. For this record DFT relaxed all but the 40 held atoms of the slab's 124 (Si₃₃C₃H₂₄O₆₄), in a periodic cell of 12.86 by 12.86 Å at 99° (1.63 nm²) that is 25 Å high.", "dft": "Plane-wave PAW DFT in our DFT code, with a cutoff of 540 eV (around which the plane waves fade out), the Γ point alone, Gaussian smearing of 0.01 eV and a dipole correction. Each gas is one molecule in a box, at the same cutoff. Structures were converged on r²SCAN+rVV10's own forces, to 0.03 eV/Å unless a doubt says otherwise, by our optimiser, in which a learned potential only chooses the next point. Each energy is then a single point with a search for lower electronic states, magnetic ones included. The values in HSE06-D3(BJ), rev-vdW-DF2, RPBE and ωB97M-V are such single points on r²SCAN+rVV10's structures, and not those methods' own minima or saddles. RPBE has no dispersion term, so can put a state that dispersion binds, as it does a large adsorbed molecule, far too high.", "search": "Paths were searched with the potential PET-MAD (PET-MAD-S 1.6, learned from r²SCAN without spin), with D3(BJ) added. From 2 choices of reacting atoms it relaxed 224 poses with the bonds half made, tried to climb from 36 of them to saddles, and drove the bonds from 20 other starts, and found 7 paths, repeats included. A second learned potential made 168 further searches for saddles and relaxed 200 poses of the adsorbed gas. The path that is given began as the second potential's proposal. 6 of the lowest paths were then tried in DFT. The record gives one that runs downhill from the gas if there is one, and otherwise the lowest, preferring those without side reactions. Each saddle has a negative curvature in DFT, and was followed down on both sides. A lower path, or another reaction altogether, may exist. Any barrier between the gas and the path's start wasn't searched for in DFT.", "clusters": "A value “on a cluster” is the slab's in ωB97M-V, plus the named method's less ωB97M-V's on C3H16BCl3O2Si3, which is cut from each structure around the reacting atoms, with H on its 6 cut bonds. A gas is its own cluster. Those runs are our DFT code's, all-electron and scalar-relativistic, with the functionals in x2c-TZVPPall with added diffuse functions, and with no counterpoise correction. CCSD(T) is on restricted Hartree–Fock orbitals, with a frozen core and frozen natural orbitals, in x2c-TZVPPall, and MP2 adds the step to x2c-QZVPPall with diffuse functions, without extrapolating. Whatever the cluster leaves out, such as most of a molecule's binding by dispersion, stays the hybrid's. As a test of the cut, the change from r²SCAN+rVV10 to ωB97M-V in the barrier differs by 0.03 eV between cluster and slab, or 2% of that value.", "zero_point_terms": "They are harmonic, from the vibrations of 19 atoms at and around the reacting bonds, with all the others held. Each is for r²SCAN+rVV10's own states, and needn't suit a method whose value is between others. ", "warnings": "The optimiser's points go through the program's interface for dynamics, which can warn of a trajectory's energy whenever the search jumps to an unrelated structure. A real change of electronic state at a given structure shows against its single point, and is then listed as a doubt."}, "known_errors": ["This sort of step hasn't been checked against measurements. Where 17 of our saddles' energies from the gas were set against experiments, mostly for small molecules on silicon and metals, r²SCAN+rVV10 was off by 0.38 eV on average (70% of their mean size), and too low in 16. On the same structures the error was 0.30 eV (55%) in rev-vdW-DF2, 0.28 eV (51%) in RPBE.", "In 97 random steps of this kind, searched with one potential, a second search with twice the tries found a path more than 0.1 eV lower, or one with no barrier, in 16, where barriers averaged 0.9 eV. Three slower ones hadn't ended, and neither search can find a mechanism that wasn't among its routes.", "On our structures, mostly of non-metals, VASP's single points repeated 133 of r²SCAN+rVV10's barriers to 0.008 eV on average (1% of their mean size), and 159 reaction energies to 0.012 eV (1%). A finer k-mesh moved such values by under 0.01 eV on average (under 1%), and by 0.17 eV at most.", "Energies are electronic ones, extrapolated to no smearing, with no zero-point, thermal or entropy terms and no spin–orbit coupling. They hold for this slab and coverage, and the slab's size wasn't varied for this case."], "reacting_bonds": {"site_and_mechanism": "across the silyl group's Si–O bond", "bonds_to_form": ["B125–O98", "Si112–Cl127"], "bonds_to_break": ["Si112–O98"], "bonds_free_to_break_or_stay": ["B125–Cl127"]}, "outcome": "Two saddles were found on the path.", "values": [{"quantity": "barrier", "definition": "The energy of saddle 1 less that of the adsorbed complex. It's the path's largest rise from a minimum to a later saddle. The path itself starts 0.36 eV above the latter, and no barrier between those two was calculated.", "eV": {"r²SCAN+rVV10": 1.79, "CCSD(T) on a cluster": 1.78, "HSE06-D3(BJ)": 1.93, "rev-vdW-DF2": 1.81, "RPBE": 2.29, "ωB97M-V": 1.74}, "agreement": "The slab's 4 methods with dispersion span 0.19 eV, or 11% of r²SCAN+rVV10's value.", "zero_point_term_to_add_eV": {"r²SCAN+rVV10": 0.03}}, {"quantity": "saddle's energy from the gas", "definition": "The energy of saddle 1 less that of the reactants apart. It's negative where the saddle lies below the gas's level.", "eV": {"r²SCAN+rVV10": 1.12, "CCSD(T) on a cluster": 1.14, "HSE06-D3(BJ)": 1.22, "rev-vdW-DF2": 1.25, "RPBE": 2.65, "ωB97M-V": 1.05}, "agreement": "The slab's 4 methods with dispersion agree on the sign, and span 0.20 eV, or 18% of r²SCAN+rVV10's value. RPBE, without dispersion, has the same sign as r²SCAN+rVV10.", "zero_point_term_to_add_eV": {"r²SCAN+rVV10": 0.06}}, {"quantity": "reverse barrier", "definition": "The energy of saddle 1 less that of the path's end. It's the largest such rise on the way back from the path's end.", "eV": {"r²SCAN+rVV10": 1.99, "CCSD(T) on a cluster": 1.98, "HSE06-D3(BJ)": 2.14, "rev-vdW-DF2": 2.03, "RPBE": 2.79, "ωB97M-V": 1.96}, "agreement": "The slab's 4 methods with dispersion span 0.18 eV, or 9% of r²SCAN+rVV10's value.", "zero_point_term_to_add_eV": {"r²SCAN+rVV10": 0.03}}, {"quantity": "largest rise", "definition": "Each method's own largest rise from one state to a later one, between the reactants and the products, among the states that it calculated. In r²SCAN+rVV10 it's from the adsorbed complex to saddle 1.", "eV": {"r²SCAN+rVV10": 1.79, "CCSD(T) on a cluster": 1.78, "HSE06-D3(BJ)": 1.93, "rev-vdW-DF2": 1.81, "RPBE": 2.65, "ωB97M-V": 1.74}, "agreement": "The slab's 4 methods with dispersion span 0.19 eV, or 11% of r²SCAN+rVV10's value.", "zero_point_term_to_add_eV": {"r²SCAN+rVV10": 0.03}}, {"quantity": "adsorption energy", "definition": "The energy of the adsorbed complex less that of the reactants apart. It's negative where the gas binds, before it reacts. Only places near the reacting sites were searched.", "eV": {"r²SCAN+rVV10": -0.66, "CCSD(T) on a cluster": -0.64, "HSE06-D3(BJ)": -0.7, "rev-vdW-DF2": -0.56, "RPBE": 0.36, "ωB97M-V": -0.69}, "agreement": "The slab's 4 methods with dispersion agree on the sign, and span 0.14 eV, or 21% of r²SCAN+rVV10's value. RPBE, without dispersion, has the opposite sign to r²SCAN+rVV10.", "zero_point_term_to_add_eV": {"r²SCAN+rVV10": 0.03}}, {"quantity": "reaction energy", "definition": "The energy of the products apart less that of the reactants apart. It's negative where the step releases energy. The surface after was relaxed from this path's end, and may not be in its lowest form.", "eV": {"r²SCAN+rVV10": -0.32, "CCSD(T) on a cluster": -0.28, "HSE06-D3(BJ)": -0.29, "rev-vdW-DF2": -0.28, "RPBE": -0.42, "ωB97M-V": -0.32}, "agreement": "The slab's 4 methods with dispersion agree on the sign, and span 0.04 eV, or 12% of r²SCAN+rVV10's value. RPBE, without dispersion, has the same sign as r²SCAN+rVV10.", "zero_point_term_to_add_eV": {"r²SCAN+rVV10": 0.0}}, {"quantity": "reaction energy before anything leaves", "definition": "The energy of the path's end less that of the reactants apart.", "eV": {"r²SCAN+rVV10": -0.87, "CCSD(T) on a cluster": -0.84, "HSE06-D3(BJ)": -0.92, "rev-vdW-DF2": -0.78, "RPBE": -0.14, "ωB97M-V": -0.9}, "agreement": "The slab's 4 methods with dispersion agree on the sign, and span 0.14 eV, or 16% of r²SCAN+rVV10's value. RPBE, without dispersion, has the same sign as r²SCAN+rVV10.", "zero_point_term_to_add_eV": {"r²SCAN+rVV10": 0.03}}, {"quantity": "desorption energy of what leaves", "definition": "The energy of the products apart less that of the path's end. It includes the surface's relaxation afterwards, and no barrier to it was searched for.", "eV": {"r²SCAN+rVV10": 0.54, "CCSD(T) on a cluster": 0.56, "HSE06-D3(BJ)": 0.62, "rev-vdW-DF2": 0.51, "RPBE": -0.28, "ωB97M-V": 0.58}, "agreement": "The slab's 4 methods with dispersion agree on the sign, and span 0.11 eV, or 20% of r²SCAN+rVV10's value. RPBE, without dispersion, has the opposite sign to r²SCAN+rVV10.", "zero_point_term_to_add_eV": {"r²SCAN+rVV10": -0.03}}], "rate_constants": {"about": "log₁₀ of rates in s⁻¹ over one saddle at one site, by harmonic transition-state theory. Each takes its method's energies, and r²SCAN+rVV10's quantum vibrations of the atoms that the zero-point terms cover, with those under 50 cm⁻¹ raised to that. The spread is that of the methods with dispersion. It isn't the whole error, since tunnelling, other paths, anharmonic motion and the other atoms' entropy are left out. None is given where a barrier is too low for the theory, or from a molecule that the method binds by under 3kT. They haven't been checked against measurements, and aren't rates of growth or etching.", "tables": [{"of": "From the gas over saddle 1. It's for a free site and an ideal gas at 1 Torr, and holds while adsorbed molecules mostly desorb again. None is given where they would mostly fill the site.", "rates": [{"celsius": 100, "log10_per_second": {"r²SCAN+rVV10": -17.1, "CCSD(T) on a cluster": -17.3, "HSE06-D3(BJ)": -18.4, "rev-vdW-DF2": -18.8, "RPBE": -37.7, "ωB97M-V": -16.1}, "spread_in_decades": 2.7}, {"celsius": 200, "log10_per_second": {"r²SCAN+rVV10": -13.6, "CCSD(T) on a cluster": -13.8, "HSE06-D3(BJ)": -14.7, "rev-vdW-DF2": -15.0, "RPBE": -29.9, "ωB97M-V": -12.9}, "spread_in_decades": 2.1}, {"celsius": 300, "log10_per_second": {"r²SCAN+rVV10": -11.4, "CCSD(T) on a cluster": -11.5, "HSE06-D3(BJ)": -12.2, "rev-vdW-DF2": -12.5, "RPBE": -24.8, "ωB97M-V": -10.7}, "spread_in_decades": 1.8}, {"celsius": 400, "log10_per_second": {"r²SCAN+rVV10": -9.7, "CCSD(T) on a cluster": -9.8, "HSE06-D3(BJ)": -10.5, "rev-vdW-DF2": -10.7, "RPBE": -21.2, "ωB97M-V": -9.2}, "spread_in_decades": 1.5}]}, {"of": "From the adsorbed complex over saddle 1. The molecule can desorb instead, so this doesn't rank gases by how readily they react. ", "rates": [{"celsius": 100, "log10_per_second": {"r²SCAN+rVV10": -13.0, "CCSD(T) on a cluster": -13.0, "HSE06-D3(BJ)": -14.9, "rev-vdW-DF2": -13.4, "RPBE": null, "ωB97M-V": -12.5}, "spread_in_decades": 2.4}, {"celsius": 200, "log10_per_second": {"r²SCAN+rVV10": -7.9, "CCSD(T) on a cluster": -7.8, "HSE06-D3(BJ)": -9.4, "rev-vdW-DF2": -8.2, "RPBE": null, "ωB97M-V": -7.4}, "spread_in_decades": 2.0}, {"celsius": 300, "log10_per_second": {"r²SCAN+rVV10": -4.5, "CCSD(T) on a cluster": -4.5, "HSE06-D3(BJ)": -5.8, "rev-vdW-DF2": -4.8, "RPBE": null, "ωB97M-V": -4.2}, "spread_in_decades": 1.6}, {"celsius": 400, "log10_per_second": {"r²SCAN+rVV10": -2.2, "CCSD(T) on a cluster": -2.1, "HSE06-D3(BJ)": -3.2, "rev-vdW-DF2": -2.4, "RPBE": null, "ωB97M-V": -1.9}, "spread_in_decades": 1.3}]}, {"of": "Backwards from the path's end over saddle 1. The molecule can desorb instead, so this doesn't rank gases by how readily they react.", "rates": [{"celsius": 100, "log10_per_second": {"r²SCAN+rVV10": -16.9, "CCSD(T) on a cluster": -16.7, "HSE06-D3(BJ)": -18.9, "rev-vdW-DF2": -17.4, "RPBE": null, "ωB97M-V": -16.4}, "spread_in_decades": 2.5}, {"celsius": 200, "log10_per_second": {"r²SCAN+rVV10": -11.2, "CCSD(T) on a cluster": -11.1, "HSE06-D3(BJ)": -12.8, "rev-vdW-DF2": -11.7, "RPBE": null, "ωB97M-V": -10.8}, "spread_in_decades": 2.0}, {"celsius": 300, "log10_per_second": {"r²SCAN+rVV10": -7.5, "CCSD(T) on a cluster": -7.4, "HSE06-D3(BJ)": -8.8, "rev-vdW-DF2": -7.9, "RPBE": null, "ωB97M-V": -7.2}, "spread_in_decades": 1.6}, {"celsius": 400, "log10_per_second": {"r²SCAN+rVV10": -4.9, "CCSD(T) on a cluster": -4.8, "HSE06-D3(BJ)": -6.0, "rev-vdW-DF2": -5.2, "RPBE": null, "ωB97M-V": -4.7}, "spread_in_decades": 1.3}]}]}, "notes": ["Where two minima follow each other on the path, the saddle between them wasn't located. They can differ in conformation or in bonding.", "A separate search over sites and conformers found no product of this equation alone that lies more than 0.05 eV below this path's."], "states": {"about": "All of these are r²SCAN+rVV10's, unless a key names another method. An atom's number is its place in the cell, and a bonded neighbour is any atom within about 1.3 times the sum of the covalent radii, which at a saddle can be a mere contact. Energies count from the surface before the step, with any arriving gas far away. An imaginary wavenumber is from DFT's curvature along a direction that the optimiser's model gave, so its size is a lower limit. Stiff vibrations are the harmonic ones above 1300 cm⁻¹, of the atoms around the reacting bonds alone. A slab's gap and edges are those of the whole thin slab at its k-points, surface states and underside included, so they aren't the material's own. Where a molecule has no bound empty level, its LUMO is a state of its box. The dipole is the whole cell's, and is positive where its positive end is on top.", "in_order": [{"state": "the surface before the step", "is": "a minimum", "lengths_Å": {"Si112–O98": 1.67}, "bonded_neighbours_Å": {"O98": "Si74 1.60, Si112 1.67", "Si112": "O98 1.67, C121 1.86, C117 1.86, C113 1.86"}, "bader_charges_e": {"O98": -1.69, "Si112": 3.05}, "gap_eV": {"r²SCAN+rVV10": 5.97, "HSE06-D3(BJ)": 6.82}, "band_edges_from_the_vacuum_eV": {"r²SCAN+rVV10": {"highest_filled": -7.32, "lowest_empty": -1.35}, "HSE06-D3(BJ)": {"highest_filled": -7.99, "lowest_empty": -1.17}}, "dipole_e_Å": 0.13}, {"state": "the arriving gas", "is": "a molecule of BCl₃", "lengths_Å": {"B125–Cl127": 1.74}, "bonded_neighbours_Å": {"B125": "Cl126 1.74, Cl127 1.74, Cl128 1.74", "Cl127": "B125 1.74"}, "bader_charges_e": {"B125": 2.12, "Cl127": -0.71}, "homo_lumo_gap_eV": {"r²SCAN+rVV10": 5.6, "HSE06-D3(BJ)": 6.52}}, {"state": "the adsorbed complex", "is": "a minimum off the path, the lowest that was found with the gas whole, which may lie at another site", "energy_eV": -0.66, "lengths_Å": {"B125–Cl127": 1.82, "B125–O106": 1.56, "Cl126–H101": 2.12}, "bonded_neighbours_Å": {"H101": "O97 0.98", "O106": "H110 1.00, B125 1.56, Si83 1.71", "B125": "O106 1.56, Cl127 1.82, Cl128 1.82, Cl126 1.86", "Cl126": "B125 1.86", "Cl127": "B125 1.82"}, "bader_charges_e": {"H101": 0.63, "O106": -1.53, "B125": 2.16, "Cl126": -0.71, "Cl127": -0.72, "sum over the atoms from the gas": 0.01}, "gap_eV": {"r²SCAN+rVV10": 5.57, "HSE06-D3(BJ)": 6.48}, "dipole_e_Å": -0.45, "other_bonds_since_the_reactants": "O106–B125 formed"}, {"state": "the path's start", "is": "a minimum", "energy_eV": -0.3, "lengths_Å": {"B125–O98": 5.2, "Si112–Cl127": 4.75, "Si112–O98": 1.67, "B125–Cl127": 1.76}}, {"state": "saddle 1", "is": "a saddle", "energy_eV": 1.12, "lengths_Å": {"B125–O98": 2.05, "Si112–Cl127": 3.2, "Si112–O98": 1.78, "B125–Cl127": 1.78}, "angles_deg": {"Si112–O98–B125": 106, "Cl127–B125–O98": 100, "O98–Si112–Cl127": 66, "B125–Cl127–Si112": 69}, "imaginary_wavenumber_per_cm": 215, "bonded_neighbours_Å": {"O98": "Si74 1.69, Si112 1.78", "Si112": "O98 1.78, C121 1.84, C113 1.86, C117 1.87", "B125": "Cl126 1.77, Cl128 1.78, Cl127 1.78", "Cl127": "B125 1.78"}, "bader_charges_e": {"O98": -1.63, "Si112": 3.0, "B125": 2.1, "Cl127": -0.72}, "gap_eV": {"r²SCAN+rVV10": 5.81, "HSE06-D3(BJ)": 6.7}, "dipole_e_Å": 0.08}, {"state": "intermediate 1", "is": "a minimum", "energy_eV": 0.91, "lengths_Å": {"B125–O98": 1.55, "Si112–Cl127": 3.07, "Si112–O98": 1.91, "B125–Cl127": 1.86}}, {"state": "intermediate 2", "is": "a minimum", "energy_eV": 0.93, "lengths_Å": {"B125–O98": 1.54, "Si112–Cl127": 3.03, "Si112–O98": 1.92, "B125–Cl127": 1.85}}, {"state": "saddle 2", "is": "a saddle", "energy_eV": 1.03, "lengths_Å": {"B125–O98": 1.46, "Si112–Cl127": 2.77, "Si112–O98": 2.26, "B125–Cl127": 1.89}, "angles_deg": {"Si112–O98–B125": 99, "Cl127–B125–O98": 105, "O98–Si112–Cl127": 63, "B125–Cl127–Si112": 74}, "imaginary_wavenumber_per_cm": 130, "bonded_neighbours_Å": {"O98": "B125 1.46, Si74 1.68, Si112 2.26", "Si112": "C121 1.83, C113 1.84, C117 1.86, O98 2.26", "B125": "O98 1.46, Cl126 1.84, Cl128 1.86, Cl127 1.89", "Cl127": "B125 1.89"}, "bader_charges_e": {"O98": -1.66, "Si112": 2.86, "B125": 2.17, "Cl127": -0.7}, "gap_eV": {"r²SCAN+rVV10": 5.44, "HSE06-D3(BJ)": 6.3}, "dipole_e_Å": 0.05}, {"state": "the path's end", "is": "a minimum", "energy_eV": -0.87, "lengths_Å": {"B125–O98": 1.32, "Si112–Cl127": 2.12, "Si112–O98": 4.91, "B125–Cl127": 3.31}, "bonded_neighbours_Å": {"O98": "B125 1.32, Si74 1.64", "Si112": "C121 1.85, C113 1.85, C117 1.86, Cl127 2.12", "B125": "O98 1.32, Cl126 1.75, Cl128 1.79", "Cl127": "Si112 2.12"}, "bader_charges_e": {"O98": -1.66, "Si112": 2.94, "B125": 2.25, "Cl127": -0.79}, "gap_eV": {"r²SCAN+rVV10": 5.94, "HSE06-D3(BJ)": 6.82}, "dipole_e_Å": 0.21}, {"state": "the surface after the step", "is": "a minimum", "lengths_Å": {"B125–O98": 1.32}, "stiff_vibrations_per_cm": [1442], "bonded_neighbours_Å": {"O98": "B125 1.32, Si74 1.64", "B125": "O98 1.32, Cl126 1.75, Cl128 1.78"}, "bader_charges_e": {"O98": -1.66, "B125": 2.25}, "gap_eV": {"r²SCAN+rVV10": 6.25, "HSE06-D3(BJ)": 7.42}, "band_edges_from_the_vacuum_eV": {"r²SCAN+rVV10": {"highest_filled": -8.06, "lowest_empty": -1.81}, "HSE06-D3(BJ)": {"highest_filled": -8.98, "lowest_empty": -1.56}}, "dipole_e_Å": -0.03}, {"state": "the leaving gas", "is": "a molecule of SiC₃H₉Cl", "lengths_Å": {"Si112–Cl127": 2.08}, "bonded_neighbours_Å": {"Si112": "C121 1.86, C113 1.86, C117 1.86, Cl127 2.08", "Cl127": "Si112 2.08"}, "bader_charges_e": {"Si112": 2.96, "Cl127": -0.81}, "homo_lumo_gap_eV": {"r²SCAN+rVV10": 7.08, "HSE06-D3(BJ)": 7.35}}]}, "structures": {"about": "Positions in Å of the reacting groups and the atoms that hold them, with the vacuum along +z. The slab is periodic in its plane, so two bonded atoms may be printed a cell apart. The minima and saddles are r²SCAN+rVV10's.", "the path's start": "Si74 1.20 10.58 12.37; O98 1.26 11.22 13.85; Si112 1.00 10.61 15.39; C113 2.48 9.59 15.88; H114 2.56 8.69 15.26; H115 3.41 10.16 15.76; H116 2.41 9.27 16.92; C117 0.82 12.11 16.48; H118 1.72 12.74 16.45; H119 0.67 11.82 17.52; H120 -0.03 12.72 16.18; C121 -0.54 9.58 15.39; H122 -1.43 10.16 15.13; H123 -0.70 9.14 16.38; H124 -0.47 8.76 14.67; B125 4.16 14.39 16.78; Cl126 3.17 15.30 17.88; Cl127 4.76 12.82 17.27; Cl128 4.54 15.01 15.21", "saddle 1": "Si74 1.24 10.53 12.76; O98 1.23 10.65 14.45; Si112 0.72 9.25 15.43; C113 2.13 8.04 15.51; H114 1.73 7.02 15.39; H115 2.89 8.18 14.74; H116 2.63 8.10 16.47; C117 0.12 9.60 17.16; H118 0.81 10.05 17.86; H119 -0.10 8.58 17.52; H120 -0.82 10.15 17.17; C121 -0.82 8.59 14.65; H122 -1.66 9.25 14.88; H123 -1.04 7.63 15.13; H124 -0.81 8.44 13.58; B125 1.93 12.04 15.78; Cl126 0.38 12.62 16.41; Cl127 3.02 11.02 16.77; Cl128 2.86 13.28 14.89", "saddle 2": "Si74 1.25 10.50 12.69; O98 1.29 10.61 14.37; Si112 0.70 8.89 15.71; C113 2.15 7.78 15.51; H114 1.78 6.78 15.27; H115 2.82 8.08 14.71; H116 2.72 7.75 16.43; C117 0.07 9.04 17.46; H118 0.86 8.91 18.20; H119 -0.69 8.27 17.57; H120 -0.41 10.01 17.64; C121 -0.82 8.61 14.72; H122 -1.55 9.39 14.95; H123 -1.24 7.67 15.09; H124 -0.71 8.55 13.65; B125 1.49 11.64 15.37; Cl126 -0.14 12.30 15.93; Cl127 2.43 10.78 16.76; Cl128 2.61 13.05 14.91", "the path's end": "Si74 1.23 10.61 12.31; O98 1.49 11.28 13.79; Si112 2.02 7.23 16.50; C113 2.71 5.80 15.54; H114 2.29 4.86 15.92; H115 2.48 5.87 14.48; H116 3.80 5.75 15.65; C117 2.50 7.15 18.29; H118 3.58 7.06 18.41; H119 2.04 6.28 18.77; H120 2.17 8.04 18.83; C121 0.20 7.51 16.30; H122 -0.14 8.32 16.95; H123 -0.36 6.61 16.55; H124 -0.05 7.78 15.27; B125 1.02 11.58 14.99; Cl126 -0.61 11.21 15.52; Cl127 2.93 8.98 15.74; Cl128 2.10 12.45 16.11"}, "run_times": ["search for the lowest product with the learned potential PET-MAD and D3(BJ), 2 runs (128 to 134 atoms): 440 to 604 s each on 16 vCPUs (AMD EPYC, Intel Xeon).", "first guesses at the step's saddles with the learned potential PET-MAD and D3(BJ), 2 runs (128 to 134 atoms): 273 to 450 s each on 16 vCPUs (Intel Xeon).", "relaxations with a learned potential, and not DFT, 3 runs (114 to 128 atoms): 35 to 52 s each on one shared H100.", "checks of the proposed structures with the learned potential PET-MAD and D3(BJ), 3 runs (128 to 134 atoms): 56 to 615 s each on 8 vCPUs (AMD EPYC, Intel Xeon).", "r²SCAN+rVV10 relaxation in our DFT code, with the learned potential PET-MAD choosing the steps, 16 runs (112 to 128 atoms): 32 to 137 s each on 16 vCPUs (AMD EPYC, Intel Xeon).", "r²SCAN+rVV10 single point in our DFT code, with a search for lower electronic states, 22 runs (112 to 128 atoms): 43 to 164 s each on 16 vCPUs (AMD EPYC, Intel Xeon).", "r²SCAN+rVV10 relaxation of a molecule in our DFT code, with the learned potential PET-MAD choosing the steps, 3 runs (4 to 22 atoms): 16 to 53 s each on 8 vCPUs (AMD EPYC, AMD EPYC 9755).", "r²SCAN+rVV10 single point of a molecule in our DFT code, with a search for lower electronic states, 3 runs (4 to 22 atoms): 18 to 57 s each on 8 vCPUs (AMD EPYC, AMD EPYC 9755).", "search for the step's paths with the learned potential PET-MAD and D3(BJ) (128 atoms): 6,062 s on 16 vCPUs (AMD EPYC).", "searches for saddles and their ends with a learned potential, and not DFT, 3 runs (128 atoms): 39 to 558 s each on one shared H100.", "turning groups about their bonds, with no energies: 2 s on 4 vCPUs (Intel Xeon).", "r²SCAN+rVV10 search for saddles and their ends in our DFT code, with the learned potential PET-MAD choosing the steps (128 atoms): 1,708 s on 16 vCPUs (Intel Xeon).", "rev-vdW-DF2 single point of a molecule in our DFT code, with a search for lower electronic states, 2 runs (4 to 14 atoms): 18 to 37 s each on 8 vCPUs (AMD EPYC).", "RPBE single point of a molecule in our DFT code, with a search for lower electronic states, 2 runs (4 to 14 atoms): 11 to 22 s each on 8 vCPUs (AMD EPYC, Intel Xeon).", "HSE06-D3(BJ) single point of a molecule in our DFT code, with a search for lower electronic states, 2 runs (4 to 14 atoms): 24 to 48 s each on 8 vCPUs (AMD EPYC, Intel Xeon).", "ωB97M-V single point of a molecule in our DFT code, with a search for lower electronic states, 2 runs (4 to 14 atoms): 57 to 113 s each on 8 vCPUs (AMD EPYC, Intel Xeon).", "rev-vdW-DF2 single point in our DFT code, with a search for lower electronic states (124 atoms): 80 s on 16 vCPUs (AMD EPYC).", "RPBE single point in our DFT code, with a search for lower electronic states (124 atoms): 28 s on 16 vCPUs (AMD EPYC).", "HSE06-D3(BJ) single point in our DFT code, with a search for lower electronic states (124 atoms): 18 s on one H200.", "ωB97M-V single point in our DFT code, with a search for lower electronic states (124 atoms): 26 s on one H200.", "rev-vdW-DF2 single points on 5 structures in our DFT code, with a search for lower electronic states (128 atoms): 390 s on 16 vCPUs (Intel Xeon).", "RPBE single points on 5 structures in our DFT code, with a search for lower electronic states (128 atoms): 150 s on 16 vCPUs (AMD EPYC).", "HSE06-D3(BJ) single points on 5 structures in our DFT code, with a search for lower electronic states (128 atoms): 1,592 s on 16 vCPUs (AMD EPYC).", "ωB97M-V single points on 5 structures in our DFT code, with a search for lower electronic states (128 atoms): 6,259 s on 16 vCPUs (Intel Xeon).", "r²SCAN+rVV10 force constants by finite differences in our DFT code, 6 runs (114 to 128 atoms): 699 to 2,273 s each on 16 vCPUs (AMD EPYC, Intel Xeon, Intel Xeon Platinum 8488C).", "r²SCAN+rVV10 force constants by finite differences in our DFT code, 2 runs (4 to 14 atoms): 77 to 521 s each on 8 vCPUs (AMD EPYC, Intel Xeon).", "single points of a molecule or a capped cluster in HSE06-D3(BJ), ωB97M-V, r²SCAN+rVV10, in a triple-zeta basis, in our DFT code, 8 runs (4 to 28 atoms): 4 to 109 s each on 8 vCPUs (AMD EPYC, Intel Xeon).", "CCSD(T) of a molecule or a capped cluster in a triple-zeta basis, with MP2 in a quadruple-zeta one, in our DFT code, 2 runs (14 to 24 atoms): 48 to 153 s each on 16 vCPUs (AMD EPYC, Intel Xeon).", "CCSD(T) of a molecule or a capped cluster in a triple-zeta basis, with MP2 in a quadruple-zeta one, in our DFT code, 2 runs (4 to 14 atoms): 8 to 138 s each on 8 vCPUs (AMD EPYC, Intel Xeon).", "CCSD(T) of a molecule or a capped cluster in a triple-zeta basis, with MP2 in a quadruple-zeta one, in our DFT code, 4 runs (28 atoms): 211 to 294 s each on 32 vCPUs (AMD EPYC 9755)."]}